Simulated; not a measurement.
{"formula": "CsCaF3", "space_group": "Pm-3m", "property": "point defect", "of": {"defect": "interstitial H"}, "method": {"name": "r²SCAN supercell at one k-point, searched from several starting structures in PBEsol, relaxed in VASP, given its energies by single points in our DFT code, corrected for its size, and set against HSE06's band edges", "program": "VASP 6.6.1 for the supercells' structures, with our DFT code for their energies, our DFT code for the band edges and the permittivity, and pydefect 0.10.1 for the correction", "known_error": "Hydrogen's levels were 0.07 eV from measured ones on average in eight semiconductors, though in wide gaps it came out deep where a shallow state is also seen; formation energies were 0.5 eV off for Schottky and Frenkel pairs, nearly all in halides, and a like calculation of neutral oxygen vacancies was 0.8 eV off. All those tests but the oxygen vacancies' had VASP's energies for the supercells, and not our DFT code's. The cells weren't relaxed again in our DFT code, which would usually change the energies only slightly. A capture's relaxation and emission peak are more sensitive to that."}, "notes": ["Charges from +1 to −1 were calculated, in a supercell of 50 atoms whose images lie 10.1 Å apart. There, at one mean-value k-point, away from Γ, VASP relaxed nine defect structures with PBEsol, and then, with r²SCAN, the best at each charge that the defect held. A relaxation stops, often at its first step in the second functional, once it is predicted to gain under 4 meV more in the first or 8 meV in the second, and that gain is counted. One that runs out of steps may have up to 50 meV left. The size correction (after Kumagai and Oba) uses a static permittivity of 8.1.", "Only its likeliest places were calculated, so a lower one may have been missed. Only the nearest neighbours are listed, so longer bonds may be left out. HSE06 often makes so wide a gap too narrow, by a few tenths of an eV or, in the widest, by over 2 eV, so levels may lie further from one edge or both than is given, and one just inside the true gap may be missed. The edges' error also passes into the formation energies of charged states, and of those with a shallow or localised carrier.", "The remaining notes are on the crystal's structure and ground state.", "The gap of a halide in r²SCAN is typically 25 to 35% too narrow, by our tests."], "values": {"host_band_gap_eV": 9.24, "stable_charges": [1, -1], "transition_levels": [{"charges": "+1/-1", "above_valence_band_eV": 6.14, "below_conduction_band_eV": 3.1}], "formation_energy_with_fermi_level_at_valence_band_top_eV": {"+1": -3.08, "0": 3.52, "-1": 9.19}, "formation_energy_with_fermi_level_in_mid_gap_eV": 1.54, "growth_for_these_energies": {"favours_the_defect": "most", "chemical_potentials_from_elements_at_0_K_eV": {"H": -0.71}, "in_equilibrium_with": ["H₂ gas at 1000 K and 1 bar"]}, "capture_of_a_carrier": {"charge_before": -1, "captures": "hole", "zero_phonon_line_eV": 5.67, "relaxation_energy_eV": 2.15, "mean_phonon_energy_meV": 31, "huang_rhys_factor": null, "classical_barrier_to_nonradiative_capture_eV": null, "emission_peak_if_radiative_eV": 3.52, "emission_width_at_300_K_eV": 0.83}}, "structure": {"cell": {"a": 4.517}, "sites": [["Cs", "1a", 0, 0, 0], ["Ca", "1b", 0.5, 0.5, 0.5], ["F", "3c", 0, 0.5, 0.5]], "relaxed_in": "r²SCAN", "starting_structure": "a calculated one from the Materials Project"}, "ground_state": {"method": "r²SCAN", "program": "our DFT code", "energy_above_hull_meV_per_atom": 0, "magnetic_order": "none"}, "notes_on_the_results": {"notes": ["Aligned by the mean electrostatic potential, HSE06's valence-band top lies 1.04 eV below r²SCAN's, and its conduction-band bottom 0.16 eV above r²SCAN's, whose gap is 8.04 eV with the supercell's settings. Unless it is said below, a deep level stays put while those edges move, so its depth changes by that edge's shift.", "The formation energies and levels are from single points in our DFT code with r²SCAN, at the same k-point, on the structures that VASP relaxed: the perfect cell's and the defect's at charges of +1, 0 and −1. The elements' energies are our DFT code's too, as the chemical potentials are. The structures, the spins, the orbitals that decide which states count and the relaxation that follows a capture are VASP's. So are r²SCAN's own gap and band edges above, and the energy by which the perfect crystal traps a carrier, which therefore compares only roughly with the energies here.", "The level (+1/−1) takes more than one electron at once (negative U), and there the charge 0 lies 0.46 eV higher.", "At a charge of +1, it has 2 F at 1.13 to 1.17 Å. At a charge of −1, it has 2 Ca at 2.28 Å, 3 F at 2.37 to 2.74 Å and 2 Cs at 2.70 Å, and one F atom has moved 1.2 Å away from it.", "At a charge of −1 the defect can capture a hole from the valence-band top, which frees 5.67 eV. The atoms then move, by 6.1 amu^½ Å in mass-weighted distance, and give 2.15 eV to phonons, so the emission peaks at 3.52 eV. Of that relaxation, 0.64 eV is the correction for the cell's size, mostly for the ions' polarisation beyond it. The motion and its forces are only those within the cell. By the forces that set off that motion, the phonons' mean energy is 31 meV. That makes the band 0.61 eV wide at half its height in the cold, and 0.83 eV at 300 K. The classical barrier to capture and the Huang–Rhys factor are too sensitive to the small forces that were left on the initial structure to be given. Any error in HSE06's gap passes into these energies. This capture is at the level (0/−1), 5.67 eV above the valence-band top and 3.56 eV below the conduction-band bottom. That isn't among the levels above, since the state at a charge of 0 misses being stable by 0.46 eV where it comes nearest. In that state, with one unpaired electron and 65% of the atoms' spin on one H, it has 1 F at 1.87 Å. Stiff modes rule the phonons' mean energy, so a Huang–Rhys factor made from it would be a lower bound. The hole is taken from its band's edge, though by this method it first traps itself in this crystal, by 1.48 eV, which would lower the zero-phonon line by as much. In our tests in GaN, this method's emission peaks were 0.15 to 0.9 eV too low.", "H₂ is taken as no richer than at 1000 K and 1 bar, and all else is at 0 K. Steam and hydrogen's other gaseous compounds are counted only as solids at 0 K, so in a crystal that hydrogen reduces easily the true formation energy is higher. With the Fermi level less than 3.08 eV above the valence-band top, or less than 0.05 eV below the conduction-band bottom, its energy is below zero, so it would form until it had pushed the Fermi level back."]}, "run_times": {"this_property": ["Our DFT code, r²SCAN single point (5 atoms, 5×5×5 k-mesh): 4 s on 4 vCPUs (Intel Xeon).", "Our DFT code, HSE06 single point with band energies (5 atoms, 54 k-points, bands at 1 k-point): 6 s on 16 vCPUs (AMD EPYC).", "Our DFT code, r²SCAN single point with band energies (5 atoms, 256 k-points, bands at 4 k-points): 5 s on 4 vCPUs (Intel Xeon).", "Our DFT code, r²SCAN DFPT Γ-point phonons, permittivity and Born charges with their ground state (5 atoms, 5×5×5 k-mesh, further k-points of its own for the field's response): 15 s on 4 vCPUs (AMD EPYC).", "pydefect, finite-size charge corrections, 10 runs: 1 to 3 s each on 4 vCPUs, summing to 15 s.", "Our DFT code, r²SCAN single point, 4 runs (1 k-point): from 21 s (50 atoms) to 76 s (51 atoms, spin-polarised) on 4 vCPUs (Intel Xeon), summing to 3.3 min.", "Its runs, timed or not, include those on the perfect crystal, and any on an element, but not those behind its hull of competing phases."]}}